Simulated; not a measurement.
{"formula": "Cu3PSe4", "space_group": "I-42m", "property": "point defect", "of": {"defect": "interstitial Li"}, "method": {"name": "DD-RSH-CAM supercell at one k-point, with the atoms held where r²SCAN left them after a search in PBEsol, and corrected for its size", "program": "VASP 6.6.1, with our DFT code for the band gap and the permittivities, and pydefect 0.10.1 for the correction"}, "notes": ["Only its likeliest places were calculated, so a lower one may have been missed. Only the nearest neighbours are listed, so longer bonds may be left out.", "The remaining notes are on the crystal's structure and ground state.", "r²SCAN puts Cu's and Ag's filled d levels too high, so such a compound's gap is typically 0.6 to 1.1 eV too narrow, and can close."], "caution": "Some of these results are doubtful; see the notes after them.", "values": {"host_band_gap_eV": 1.05, "stable_charges": [1, 0], "further_charges_may_be_stable": true, "transition_levels": [{"charges": "+1/0", "above_valence_band_eV": null, "below_conduction_band_eV": null}]}, "structure": {"cell": {"a": 5.497, "c": 10.826}, "sites": [["Cu", "2a", 0, 0, 0], ["Cu", "4d", 0, 0.5, 0.25], ["P", "2b", 0, 0, 0.5], ["Se", "8i", 0.239, 0.239, 0.3767]], "relaxed_in": "r²SCAN", "starting_structure": "a calculated one from the Open Quantum Materials Database"}, "ground_state": {"method": "r²SCAN", "program": "our DFT code", "energy_above_hull_meV_per_atom": 0, "magnetic_order": "none"}, "notes_on_the_results": {"notes": ["Those differ slightly, which adds to the error of any difference between the runs, and can by itself fail a check.", "Charges from +1 to −1 were calculated, in a supercell of 48 atoms whose images lie 10.2 Å apart. There, at one mean-value k-point, away from Γ, VASP relaxed six defect structures with PBEsol, and then, with r²SCAN, the best at each charge that the defect held. A relaxation stops, often at its first step in the second functional, once it is predicted to gain under 4 meV more in the first or 8 meV in the second, and that gain is counted. One that runs out of steps may have up to 50 meV left. The size correction (after Kumagai and Oba) uses a static permittivity of 14.1 to 14.2 by axis, from our DFT code's perturbation theory with r²SCAN. That functional gives this crystal a direct gap of only 0.28 eV, so the permittivity is a rough one, from a coarse k-mesh that avoids the points of high symmetry.", "VASP then ran DD-RSH-CAM on two of the defect's structures and on the perfect cell, with the atoms held. Those are the states that were stable in r²SCAN or might become so, and the hybrid hasn't tested any other charge. The valence-band top is the perfect cell's highest level, moved by r²SCAN's step from its k-point to the true top, and the gap of 1.0 eV is DD-RSH-CAM's by our DFT code. DD-RSH-CAM's share of exact exchange falls from 100% at short range to 6% at long range, which is the inverse of the crystal's electronic permittivity, and is half way between at 0.4 Å. In our tests DD-RSH-CAM gives Cu₂O its measured gap, but makes those of CuCl, CuBr and CuI 0.5 to 0.8 eV too wide.", "As the Fermi level rises through the gap, the defect's charge goes from +1 to 0. (+1/0) isn't settled: at a charge of 0, not every starting structure settled in the search for a distortion that traps its electron. It isn't known whether the defect can turn negative.", "Counting from the valence-band top, the study from r²SCAN's energies, in HSE06's gap of 1.0 eV, has (+1/0) not settled.", "At a charge of +1, it has 3 Cu at 2.47 to 2.50 Å, 1 P at 2.60 Å and 6 Se at 2.71 to 2.76 Å.", "These further numbers aren't settled. By DD-RSH-CAM's own states, at +1 and 0, (+1/0) lies 0.31 eV inside the conduction band. The energy of so spread an electron depends on the cell. At its one k-point, the perfect crystal's lowest empty level lies 0.35 eV above the conduction-band bottom, and the electron gains up to 0.13 eV by exchange with itself.", "Another form of this crystal is 4 meV per atom lower, so this one may be unstable to a distortion that this supercell can't hold."], "on_the_method": {"known_error": "This sort of defect wasn't checked systematically, but donors' levels deeper than 0.1 eV were 0.4 eV from measured ones on average, and anion vacancies' 0.2 eV."}}, "run_times": {"this_property": ["Our DFT code, r²SCAN DFPT permittivity and Born charges with their ground state (8 atoms, 245 k-points, further k-points of its own for the field's response): 52 s on 16 vCPUs (AMD EPYC).", "Our DFT code, RPA@r²SCAN dielectric matrix at one q-point with its ground state (8 atoms, 4 k-points, 682 empty bands, 150 eV screening cutoff): 12 s on 16 vCPUs (AMD EPYC).", "Our DFT code, DD-RSH-CAM single point (8 atoms, 5×5×5 k-mesh): 72 s on 16 vCPUs (AMD EPYC).", "Our DFT code, DD-RSH-CAM's screened stand-in single point with band energies (8 atoms, 5×5×5 k-mesh, bands at 3 k-points): 1.7 min on 16 vCPUs (AMD EPYC).", "Our DFT code, r²SCAN single point (8 atoms, 75 k-points): 7 s on 4 vCPUs (AMD EPYC).", "Our DFT code, HSE06 single point with band energies (8 atoms, 5×5×5 k-mesh, bands at 3 k-points): 78 s on 16 vCPUs (AMD EPYC).", "Our DFT code, HSE06 single point (8 atoms, 5×5×5 k-mesh): 36 s on 16 vCPUs (AMD EPYC).", "Our DFT code, r²SCAN single point with band energies (8 atoms, 147 k-points, bands at 4 k-points): 11 s on 4 vCPUs (AMD EPYC).", "Our DFT code, r²SCAN DFPT permittivity and Born charges with their ground state (8 atoms, 75 k-points): 13 min on 4 vCPUs (AMD EPYC).", "Our DFT code, r²SCAN DFPT Γ-point phonons with their ground state (8 atoms, 75 k-points): 15 min on 16 vCPUs (AMD EPYC).", "pydefect, finite-size charge corrections, 7 runs: 2 s each on 4 vCPUs, summing to 14 s.", "Its runs, timed or not, include those on the perfect crystal, and the semilocal search for the defect's structures."]}}